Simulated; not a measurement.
{"formula": "BaMgBe2F8", "space_group": "C2/m", "property": "band gap", "method": {"name": "HSE06, without phonons or spin–orbit coupling, but for the values that name the coupling", "program": "dft"}, "caution": "The crystal's structure or ground state is in some doubt; see the notes after the results.", "structure": {"cell": {"a": 8.297, "b": 5.222, "c": 7.535, "beta": 93.66}, "sites": [["Ba", "2a", 0, 0, 0], ["Mg", "2c", 0, 0, 0.5], ["Be", "4i", 0.3655, 0, 0.7133], ["F", "4i", 0.225, 0, 0.577], ["F", "4i", 0.3159, 0, 0.9112], ["F", "8j", 0.0294, 0.2561, 0.3073]], "relaxed_in": "r²SCAN", "starting_structure": "a calculated one from the Alexandria database"}, "values": {"band_gap_eV": 9.24, "gap_type": "direct", "valence_top_at": "Γ", "conduction_bottom_at": "Γ", "least_direct_gap_eV": 9.24, "band_gap_with_spin_orbit_eV": 9.24}, "ground_state": {"method": "r²SCAN", "program": "dft", "energy_above_hull_meV_per_atom": 25, "band_gap_eV": 7.84, "magnetic_order": "none"}, "notes_on_the_results": {"notes": ["Spin–orbit coupling doesn't change the gap in r²SCAN on this structure, and so is taken not to change HSE06's.", "The remaining notes are on the crystal's structure and ground state.", "Started from a learned potential's guess instead, DFT relaxes the crystal into another form, with space group P-3m1 and 13.71 Å³ per atom, which is 10 meV per atom lower, and which the energy above the hull doesn't count."], "on_the_method": {"known_error": "In our tests on 19 halides to which it gave over 6 eV, HSE06 was 2 eV narrower than the measured gap on average."}}, "run_times": {"this_property": ["HSE06 single point with band energies (12 atoms, 36 k-points, bands at 4 k-points): 7 s on 16 vCPUs (AMD EPYC).", "r²SCAN+SOC single point with band energies (12 atoms, 63 k-points, with a search for the band edges over many further k-points): 9 s on 16 vCPUs (AMD EPYC).", "Together these used 4.3 vCPU-minutes.", "Of these, the runs added for a study of the band edges with spin–orbit coupling (methods run: r²SCAN+SOC) used 2.4 vCPU-minutes.", "A calculation may also rest on runs that weren't added for it."]}}